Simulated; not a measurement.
{"formula": "Ca2MgPt7P3", "space_group": "I-4m2", "property": "Bader charges", "method": {"name": "r²SCAN, with Bader's analysis of the density", "program": "our DFT code", "known_error": "In our tests on over 100 crystals, our DFT code's and VASP's mean charges of an element differed by 0.01 e in the median, and by about 0.3 e at most, in perchlorates, where our DFT code's match a calculation with all the electrons."}, "notes": ["Sites are numbered by element in the order of the structure's list, and are given only where an element's atoms differ by 0.05 e or more.", "A Bader charge is not an oxidation state: in a salt it's usually smaller, and in an alloy it also counts how the atoms share the space.", "Our own script averages the atoms' charges, and gives any maximum of the density on a bond between two like atoms of a non-metal or metalloid to those atoms.", "Electrons between the atoms, as in an electride, count as an atom's unless the density has a maximum there.", "The values leave out spin–orbit coupling."], "structure": {"cell": {"a": 4.031, "c": 26.885}, "sites": [["Ca", "4e", 0, 0, 0.1657], ["Mg", "2a", 0, 0, 0], ["Pt", "2b", 0, 0, 0.5], ["Pt", "4e", 0, 0, 0.2926], ["Pt", "4f", 0, 0.5, 0.0735], ["Pt", "4f", 0, 0.5, 0.575], ["P", "2c", 0, 0.5, 0.25], ["P", "4e", 0, 0, 0.3775]], "relaxed_in": "r²SCAN", "starting_structure": "a calculated one, made by putting other elements into a structure from the Materials Project or the Crystallography Open Database and relaxing it with the learned potential PET-OMat"}, "values": {"mean_charges_e": {"Ca": 1.45, "Mg": 1.66, "Pt": -0.61, "P": -0.09}, "charges_of_unlike_sites_e": {"Pt1": -0.68, "Pt2": -0.76, "Pt3": -0.52, "Pt4": -0.52, "P1": -0.24, "P2": -0.01}, "mean_basin_volumes_Å3": {"Ca": 12.2, "Mg": 5.2, "Pt": 20.7, "P": 14.7}}, "ground_state": {"method": "r²SCAN", "program": "our DFT code", "energy_above_hull_meV_per_atom": 0, "magnetic_order": "none"}, "run_times": {"this_property": ["Our DFT code, r²SCAN single point with Bader charges (13 atoms, 400 k-points): 29 s on 4 vCPUs (AMD EPYC)."]}}